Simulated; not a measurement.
{"formula": "Li6US6", "space_group": "R-3m", "property": "Bader charges", "method": {"name": "r²SCAN, with Bader's analysis of the density", "program": "our DFT code", "known_error": "In our tests on over 100 crystals, our DFT code's and VASP's mean charges of an element differed by 0.01 e in the median, and by about 0.3 e at most, in perchlorates, where our DFT code's match a calculation with all the electrons."}, "notes": ["A Bader charge is not an oxidation state: in a salt it's usually smaller, and in an alloy it also counts how the atoms share the space.", "Our own script averages the atoms' charges, and gives any maximum of the density on a bond between two like atoms of a non-metal or metalloid to those atoms.", "The values leave out spin–orbit coupling.", "The remaining notes are on the crystal's structure and ground state.", "With spin–orbit coupling a gap in r²SCAN is usually too narrow, so it needn't be nearer the real one than the gap without."], "values": {"mean_charges_e": {"Li": 0.89, "U": 2.24, "S": -1.26}, "mean_basin_volumes_Å3": {"Li": 3.8, "U": 17.3, "S": 37.3}}, "structure": {"cell": {"a": 10.267, "c": 9.29}, "sites": [["Li", "18f", 0.3431, 0, 0], ["U", "3a", 0, 0, 0], ["S", "18h", 0.12, 0.88, 0.153]], "relaxed_in": "r²SCAN", "starting_structure": "a calculated one, made by putting other elements into a structure from the Materials Project or the Crystallography Open Database and relaxing it with the learned potential PET-OMat"}, "ground_state": {"method": "r²SCAN", "program": "our DFT code", "energy_above_hull_meV_per_atom": 51, "magnetic_order": "none"}, "notes_on_the_results": {"notes": ["The basins leave out 7% of the cell, where the density is under 0.001 electrons per bohr³.", "The remaining notes are on the crystal's structure and ground state.", "At its size, the gap in r²SCAN is typically 20 to 40% too narrow, by our tests, and can be under half the real one."]}, "run_times": {"this_property": ["Our DFT code, r²SCAN single point with Bader charges (13 atoms, 175 k-points): 18 s on 4 vCPUs (Intel Xeon)."]}}